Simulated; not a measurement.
{"formula": "CaHfV2O8", "space_group": "I-4m2", "property": "spin–orbit splittings at the band edges", "method": {"name": "r²SCAN with spin–orbit coupling", "program": "dft", "known_error": "In our tests on 11 semiconductors with no atom heavier than tellurium, r²SCAN's split-off energies were typically 5% under the measured ones (in Carrier and Wei, arXiv:cond-mat/0403409), while its gaps are usually too narrow, and its spin splittings have had only one test against measurement (Sakano et al., arXiv:1205.3005)."}, "notes": ["The bands, and so the gap, were made self-consistent with spin–orbit coupling, with no atom moved.", "Coordinates of k are in the reciprocal axes of the conventional cell.", "The remaining notes are on the crystal's structure and ground state.", "In our tests on thirteen oxides of pentavalent V, the gap in r²SCAN was from 13% narrower than the measured one to 30% wider, and more often wider."], "values": {"r²SCAN_gap_without_the_coupling_eV": 2.98, "r²SCAN_gap_with_the_coupling_eV": 2.98, "valence_top_at": "near k = (0, 0, 0.17)", "conduction_bottom_at": "Γ", "valence_spin_splitting_meV": 0, "conduction_spin_splitting_meV": 0, "conduction_spin_splitting_coefficient_α_eV_Å": "under 0.05"}, "structure": {"cell": {"a": 6.985, "c": 6.128}, "sites": [["Ca", "2a", 0, 0, 0], ["Hf", "2c", 0, 0.5, 0.25], ["V", "2b", 0, 0, 0.5], ["V", "2d", 0, 0.5, 0.75], ["O", "8i", 0.1978, 0, 0.6646], ["O", "8i", 0.3219, 0, 0.06]], "relaxed_in": "r²SCAN", "starting_structure": "a calculated one from the Alexandria database"}, "ground_state": {"method": "r²SCAN", "program": "dft", "energy_above_hull_meV_per_atom": 5, "magnetic_order": "none"}, "notes_on_the_results": {"notes": ["Without the coupling, the valence edge at Γ has three levels within 149 meV. With it, the second pair of levels there lies 149 meV lower than the first, and the third 150 meV lower. The closest fit to one threefold level has a split-off energy of 1.1 meV. That doesn't count as a value, since unrelated levels can fit so small an energy by chance.", "Without the coupling, the conduction edge isn't a threefold level that lies clear of the other bands, so it gets no split-off energy.", "Spins at the valence edge: the band's two branches lie within 1 meV of each other. The edge lies 0.171 Å⁻¹ from Γ, where time reversal makes them meet, and 2.1 meV higher than the band there. That is more than the splitting, so the edge has been moved by something else, and no linear coefficient describes it.", "Spins at the conduction edge: the band's two branches lie within 1 meV of each other. Near Γ they have no splitting that is linear in k, or one with a coefficient under 0.05 eV Å. The fit gives about 0.016, which is too small to be resolved here."]}, "run_times": {"this_property": ["r²SCAN+SOC single point with band energies (12 atoms, 4×4×4 k-mesh, with a search for the band edges over many further k-points): 24 s on 16 vCPUs (AMD EPYC)."]}}